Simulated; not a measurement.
{"formula": "La2MnNbN5", "space_group": "Cmc2_1", "property": "altermagnetism and spin splitting", "method": {"name": "r²SCAN", "program": "The DFT code and BoltzTraP2 26.3.1", "known_error": "Its classing of a given order agreed with a second analysis for all 137 antiferromagnets in our tests, and r²SCAN overstated the largest splitting by 40% in the one metal that we set against photoemission (Yang et al., arXiv:2405.12575)."}, "notes": ["These values belong to the calculated collinear order, which may well not be the real one, and another order would have others.", "The remaining notes are on the crystal's structure and ground state.", "r²SCAN can give a metal moments that are too large, or that the real one lacks, and can choose the wrong order."], "caution": "Some of these results are doubtful; see the notes after them.", "structure": {"cell": {"a": 3.355, "b": 14.225, "c": 10.406}, "sites": [["La", "4a", 0, 0.1161, 0], ["La", "4a", 0, 0.1315, 0.3674], ["Mn", "4a", 0, 0.4483, 0.2496], ["Nb", "4a", 0, 0.2069, 0.6626], ["N", "4a", 0, 0.0375, 0.6809], ["N", "4a", 0, 0.2969, 0.0355], ["N", "4a", 0, 0.3239, 0.3037], ["N", "4a", 0, 0.3379, 0.6823], ["N", "4a", 0, 0.4983, 0.903]], "relaxed_in": "r²SCAN", "starting_structure": "a calculated one from the Alexandria database"}, "values": {"is_altermagnet": true, "largest_spin_moment_within_a_sphere_μB": 2.03, "wave_type": "d", "mean_splitting_in_the_top_1_eV_of_filled_states_eV": 0.006, "mean_splitting_in_the_bottom_1_eV_of_empty_states_eV": 0.018, "largest_splitting_in_those_filled_states_eV": 0.043, "largest_spin_polarisation_of_a_current_percent": null, "is_clearly_below_other_sorts_of_order": false, "best_other_order_less_best_altermagnet_meV_per_magnetic_atom": 0.6}, "ground_state": {"method": "r²SCAN", "program": "dft", "energy_above_hull_meV_per_atom": 70, "magnetic_order": "antiferromagnetic", "kind_of_order_is_decided_in_this_method": false}, "notes_on_the_results": {"notes": ["In the calculated order, spins are parallel out to 3.36 Å, and opposed in all of the Mn–Mn pairs at 5.41 Å and in all at 6.36 Å. The real crystal's pattern can be another.", "It is an altermagnet, of d-wave type. No translation or inversion takes one spin's atoms to the other's, but a twofold screw rotation does. So the two spins' bands are split, with a sign that changes across two surfaces through Γ. Of the orders that were searched, the best that isn't an altermagnet lies within 4 meV per Mn of it, which is too close to rank. An order that alternates from cell to cell is no altermagnet. For each of the 5 distinct ways to double the cell, the one that is most like this order was also run, with no atom moved from this order's own relaxed structure. The lowest of those, which alternates across the (001) planes, lies within 4 meV per Mn of it, which is too close to rank. The energy that is given for the best other order counts the lowest of the doubled cells too.", "The splittings leave out spin–orbit coupling, and are between each band and the same band of the other spin at its k-point. A mean splitting is over a mesh of 1,009 k-points that is skewed to keep off the planes where symmetry allows no splitting. The largest splitting found in the top 1 eV of the filled states is 0.043 eV, between −0.05 and 0.00 eV from the Fermi level, at a point near k = (0.16, 0.53, 0.33). Bands are paired in order of energy, which understates a splitting where they cross. By BoltzTraP2, at 300 K and with one relaxation time for both spins, a current is polarised by 4% at most, which is less than the k-mesh resolves. Here k is in the reciprocal axes of the conventional cell.", "The remaining notes are on the crystal's structure and ground state.", "The magnetic order is undecided, since the lowest states are too close to rank with confidence.", "The ground state's bands, in r²SCAN, touch or overlap only slightly, and that functional can close a real gap."]}, "run_times": {"this_property": ["r²SCAN single point with band energies (18 atoms, 432 k-points, bands at 504 k-points, spin-polarised): 77 s on 16 vCPUs (AMD EPYC).", "BoltzTraP2, band interpolation and Boltzmann transport for one spin (18 atoms, 4 bands, 241 irreducible k-points): 2 s on 16 vCPUs (AMD EPYC).", "r²SCAN single point, 6 runs (spin-polarised): from 35 s (18 atoms, 192 k-points) to 3.4 min (36 atoms, 96 k-points) on 16 vCPUs (Intel Xeon), summing to 9.6 min.", "Together these used 2.9 vCPU-hours."]}}